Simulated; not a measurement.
{"defect": "a dangling bond on Si, backed by three Si", "passivant": "B in place of the Si", "place": "1.0 Å into the Si from interface 2, Si(001) under Si₂N₂O", "stack": "Si₂N₂O on Si(001)", "series": ["one dangling bond's passivants (at H120, a dangling bond on Si, backed by three Si) in a stack of Si₂N₂O on Si(001), by the passivant", "B in place of the Si on the dangling bonds in a stack of Si₂N₂O on Si(001)"], "model": "The clean cell has 244 atoms and is 11.5 × 11.5 Å in the plane. It repeats 18 Å of Si and 10 Å of amorphous Si₂N₂O, with no vacuum. In the plane the Si has r²SCAN's lattice constant (a = 5.444 Å). The film is one small, fully bonded network of about 2.9 g/cm³, which stands in for the glass. The channel's atoms with one, two and three bonds to O or N number 2, 6 and 1 at interface 1, and 2, 6 and 1 at interface 2. The cell is one of 48 networks that were annealed by switching bonds under a model of springs, with eight H atoms on chosen sorts of site. The learned potential PET-MAD relaxed the lowest, and r²SCAN chose among eight for a low energy, a clean gap, a small field in the channel and a usual density. The first choice broke bonds as it aged, and this is a later one. The cell was aged until 47 anneals and pushes with PET-MAD proposed nothing that r²SCAN put 0.01 eV lower. r²SCAN then relaxed its atoms and its period. A real interface has many local structures, and this is only one.", "method": "Plane-wave PAW DFT in our DFT code, with waves that fade out about a cutoff of 510 eV and end at 561, the one k-point (¼, ¼, ¼) and 0.01 eV of Gaussian smearing. The meta-GGA r²SCAN and the screened hybrid HSE06 each relaxed all the atoms, at a fixed lattice. The learned potential PET-MAD, which knows no charge, relaxed 12 starts of the bare defect and 17 with the passivant, and proposed their forms. Rough neutral single points, and then the relaxed states' orbitals, suggested which charges could be stable with the Fermi level between about -1.6 and 2.7 eV on HSE06's scale below. No charge past ±4 was tried, nor past ±2 in a cell that differs from the clean one only by an O atom or an added H. r²SCAN relaxed the likeliest forms, and any that were built by rule, with the charge +1, 0 or −1 when bare and +2, +1, 0, −1 or −2 with the passivant. HSE06 relaxed the lowest of them, and further starts. Each charge's lowest state was then solved again with a free spin and a search for lower electronic states. A charge counts only if it stays at the defect, and its periodic images are removed by this study's own solution of Komsa and Pasquarello's model for layered dielectrics. The single points are only of the charges that HSE06 holds. So small a cell can't show a shallow level. A layer's band edges are calculated apart, in the same functional on a k-mesh, and lined up by the potential at its inner atoms. They are the bulk material's, and lack a thin layer's confinement, though a monolayer's are those of the lone sheet. A crystal's have r²SCAN's shift from spin–orbit coupling, which nothing else has, and a glass's lie in the tails of its bands. No energy has vibrations or temperature.", "known_errors": "Against 10 measured activation energies of H₂'s reaction with dangling bonds and of the H's loss, with zero-point terms, HSE06 was 0.35 eV off on average (16% of their size). That missed our marks, but beat predicting no change between like cases. The others' mean misses were: HISS 0.36 eV (17%), r²SCAN 0.39 eV (18%). At the Si and Ge of a channel, its barriers counted from H₂ in the gas were on average 0.33 eV too low (21%), and its energies to free an H atom 0.48 eV too high (18%). Some of the measured barriers count from H₂ dissolved in the oxide, which could move that first error by 0.1 eV (6%) either way. Those are all in Si, SiGe, SiC or SiO₂, and no other material's, passivant's or step's energy was checked. r²SCAN's anharmonic X–H stretches were on average 2.6% from 12 measured ones, some of them on free surfaces. That failed our check, as it did no better between like cases than predicting no change. Against 10 measured levels of dangling bonds at Si and SiC under SiO₂, HSE06 was 0.58 eV off on average (28% of the gap). That failed our check, as it did no better between like cases than predicting no change. On Si its +1/0 levels were on average 0.31 eV too low (28%), and its 0/−1 levels 0.13 eV too high (12%). On SiC those of a C adatom over a second-layer C, which may not be the measured centre, were 2.01 eV too high (62%). Against 46 measured levels of main-group defects in bulk crystals, placed in the middle of such stacks' channels, HSE06 gave a value for 43, and was 0.13 eV off on average (7% of the gap). That missed our marks, but beat predicting no change between like cases. Against 24 measured levels of transition metals placed likewise, HSE06 was 0.18 eV off on average (13% of the gap). That passed our check. Against 9 measured levels in insulators, which are less surely assigned, HSE06 gave a value for 7, and was 0.54 eV off on average (8% of the insulator's calculated gap), mostly too low. That missed our marks, but beat predicting no change between like cases. Against 36 measured valence offsets at insulators, HSE06 was 0.73 eV off on average (36% of their size), mostly too low. That missed our marks, but beat predicting no change between like cases. HSE06's isotropic hyperfine couplings were a median of 22% from 9 measured ones. That missed our marks, but beat predicting no change between like cases. A 4×4 k-mesh moved r²SCAN's formation energies of seven defects by up to 0.03 eV (about 1%) in a stack on Si that is 12 Å wide, and a Si vacancy's by 0.18 eV (about 5%) in one of 11 Å. The search for forms had one round unless the method says two, and it can miss a lower one, above all in a glass. After one round, a harder search put some charge over 0.1 eV lower in r²SCAN in 18 of 70 random defects, by 0.55 eV on average (19% of those formation energies) and up to 1.3. After two, a third round did so in 8 of 50 others, by 0.47 eV on average (23% of those formation energies) and up to 1.0. A state with fewer than two unpaired electrons had our DFT code's light search for lower electronic states, and its standard one lowered none of 180 such states. In 139 defects, VASP's r²SCAN levels on the same structures differed by 0.02 eV on average (0.8% of the first layer's HSE06 gap). In 73 cases drawn at random, a wider search from another seed found a passivated form over 0.1 eV lower in r²SCAN for 21, by up to 3.44 eV (74% of its binding energy). In 69 cases, VASP's r²SCAN binding energy on the same structures differed by 0.03 eV on average (0.5%).", "notes": ["Bare: At a level outside the gap of Si, one of the two charges would in time give its carrier to those bands. It stays at the defect here, since this thin cell's gap is wider or its own atoms hold it."], "conventions": "Edges, levels and orbitals count from each functional's own valence edge of Si, where that layer comes nearest to the bare defect. A built-in field makes that edge vary with depth, which moves any energy that changes the charge. A binding energy is what it takes to remove the passivant, and a reaction energy is negative where passivation gives energy off. A solid element has its r²SCAN structure, a dense k-mesh, and no spin unless it's Cr, Mn, Fe, Co or Ni. An energy at an edge or at mid-gap has the Fermi level there in Si, and each defect in its lowest held charge. Atoms keep their numbers in the clean stack, added ones follow those, and z runs across the layers. Each near atom is at its periodic image nearest the defect, so a bond may cross the cell's edge. An IAO charge is an atom's charge in our DFT code's intrinsic atomic orbitals.", "band_edges_eV": {"HSE06": {"Si": {"valence": 0.0, "conduction": 1.13}, "amorphous Si₂N₂O": {"valence": -1.78, "conduction": 3.23}}, "HISS": {"Si": {"valence": 0.0, "conduction": 1.41}, "amorphous Si₂N₂O": {"valence": -2.08, "conduction": 3.8}}, "TASK": {"Si": {"valence": 0.0, "conduction": 1.0}, "amorphous Si₂N₂O": {"valence": -1.65, "conduction": 3.64}}, "r²SCAN": {"Si": {"valence": 0.0, "conduction": 0.76}, "amorphous Si₂N₂O": {"valence": -1.43, "conduction": 2.64}}, "G₀W₀ from HSE06, in the bulk crystal, on HSE06's scale, with no like correction to the defect's levels": {"known_error": "G₀W₀'s edges aren't shown to be better than the hybrids'. It has no vertex terms or vibrations, its gap of Si is 1.41 eV, or 26% over the 1.12 measured at room temperature, and a start from r²SCAN made seven crystals' gaps 6 to 15% narrower.", "Si": {"valence": -0.55, "conduction": 0.86}}}, "reaction_energy_at_mid-gap_eV": {"exchanging atoms with α-rhombohedral B and Si": {"HSE06": 0.93, "HISS": 1.04, "r²SCAN": 0.91}}, "effect on the gap of Si": {"bare, it has a deep level in the gap; with the passivant, it has a deep level in the gap": ["HSE06", "HISS", "TASK", "r²SCAN"]}, "lowest_held_charges_as_the_Fermi_level_rises_through_that_gap": {"bare": {"HSE06": ["0", "−1"], "HISS": ["+1", "0", "−1"], "TASK": ["0", "−1"], "r²SCAN": ["0", "−1"]}, "passivated": {"HSE06": ["0", "−1"], "HISS": ["0", "−1"], "TASK": ["0", "−1"], "r²SCAN": ["0", "−1"]}}, "charge_transition_levels_eV": {"bare": {"+1/0": {"HSE06": -0.02, "HISS": 0.08, "TASK": -0.29, "r²SCAN": -0.28}, "0/−1": {"HSE06": 0.93, "HISS": 1.26, "TASK": 0.8, "r²SCAN": 0.67}}, "passivated": {"0/−1": {"HSE06": 0.88, "HISS": 1.15, "TASK": 0.71, "r²SCAN": 0.55}}}, "agreement_of_the_functionals": {"all_give_the_reaction_with_the_elements_one_sign": true}, "bare_at_mid-gap_in_HSE06": [{"charge": "0", "net_spin_moment_mu_B": 1, "atoms": [{"atom": "Si8", "bonds_angstrom": {"Si16": 2.355, "Si17": 2.363, "Si2": 2.436}, "bond_angles_degrees": [107.9, 110.2, 112.4], "iao_charge": -0.03, "iao_charge_in_the_clean_stack": 0.11}], "largest_move_of_a_host_atom_angstrom": {"within 5 Å": 0.08, "beyond": 0.05}, "hirshfeld_spins": {"Si8": 0.55}, "hyperfine_couplings_MHz": [{"atom": "Si8", "isotope": "Si-29", "isotropic": -271.8, "principal_values": [-410.7, -203.6, -201.2]}, {"atom": "Si19", "isotope": "Si-29", "isotropic": -35.5, "principal_values": [-40.5, -33.5, -32.4]}, {"atom": "Si20", "isotope": "Si-29", "isotropic": -30.1, "principal_values": [-33.5, -29.1, -27.8]}, {"atom": "Si2", "isotope": "Si-29", "isotropic": -13.2, "principal_values": [-22.9, -9.0, -7.7]}], "localised_orbitals": [{"eV": -0.29, "spin": "up", "filling": 1.0, "share_on_the_near_atoms": 0.41, "largest_shares": {"Si8": 0.21}}, {"eV": 1.2, "spin": "down", "filling": 0.0, "share_on_the_near_atoms": 0.63, "largest_shares": {"Si8": 0.32, "Si2": 0.05}}], "included_correction_for_periodic_images_eV": 0.0}], "passivated_in_HSE06": [{"charge": "0", "net_spin_moment_mu_B": 0, "atoms": [{"atom": "B245", "bonds_angstrom": {"Si16": 2.068, "Si17": 2.072, "Si2": 2.198}, "bond_angles_degrees": [115.3, 116.5, 120.4], "iao_charge": -0.39}], "new_bonds_angstrom": {"Si2–B245": 2.2, "Si16–B245": 2.07, "Si17–B245": 2.07}, "largest_move_of_a_host_atom_angstrom": {"within 5 Å": 0.24, "beyond": 0.09}, "localised_orbitals": [{"eV": 1.03, "spin": "both", "filling": 0.0, "share_on_the_near_atoms": 0.7, "largest_shares": {"B245": 0.36}}], "included_correction_for_periodic_images_eV": 0.0, "near_atoms_angstrom": {"B245": [0.0, 0.0, 0.0], "Si16": [-0.8, 1.75, 0.75], "Si17": [-0.92, -1.74, 0.65], "Si2": [2.15, 0.02, -0.47], "Si20": [0.89, -1.93, 2.22], "Si19": [1.04, 1.98, 2.21], "Si11": [2.87, -1.74, 0.97], "O240": [-3.26, -0.21, -1.27], "Si10": [2.83, 2.05, 0.64], "N144": [2.89, -0.31, -2.04], "Si29": [0.95, 0.03, 3.56], "O244": [-1.57, -1.22, -3.15], "Si24": [-2.77, 1.85, 2.13], "Si9": [-0.87, 3.85, -0.41], "Si7": [-1.07, -3.79, -0.65], "Si208": [-2.83, -0.23, -2.81], "Si26": [-2.91, -1.9, 2.04]}}, {"charge": "−1", "net_spin_moment_mu_B": 1, "atoms": [{"atom": "B245", "bonds_angstrom": {"Si17": 2.046, "Si16": 2.051, "Si2": 2.098}, "bond_angles_degrees": [113.9, 116.4, 119.8], "iao_charge": -0.69}], "new_bonds_angstrom": {"Si2–B245": 2.1, "Si16–B245": 2.05, "Si17–B245": 2.05}, "largest_move_of_a_host_atom_angstrom": {"within 5 Å": 0.29, "beyond": 0.11}, "hirshfeld_spins": {"B245": 0.43, "Si2": 0.07}, "hyperfine_couplings_MHz": [{"atom": "B245", "isotope": "B-11", "isotropic": 58.9, "principal_values": [30.5, 31.2, 115.1]}, {"atom": "Si19", "isotope": "Si-29", "isotropic": -63.0, "principal_values": [-66.6, -62.5, -60.0]}, {"atom": "Si20", "isotope": "Si-29", "isotropic": -44.0, "principal_values": [-46.6, -44.4, -41.0]}, {"atom": "Si2", "isotope": "Si-29", "isotropic": 38.2, "principal_values": [30.8, 39.6, 44.3]}], "localised_orbitals": [{"eV": 0.77, "spin": "up", "filling": 1.0, "share_on_the_near_atoms": 0.75, "largest_shares": {"B245": 0.4}}], "included_correction_for_periodic_images_eV": 0.06}], "charges_tried_and_not_held_with_the_passivant": {"HSE06": {"−2": "an electron lay in the stack's own empty states, wholly or in part"}, "r²SCAN": {"+2": "a hole lay in the stack's own filled states, wholly or in part", "+1": "a hole lay in the stack's own filled states, wholly or in part", "−2": "an electron lay in the stack's own empty states, wholly or in part"}}, "run_times": ["r²SCAN relaxation in our DFT code, 10 runs (243 to 244 atoms): 43 to 359 s each on 16 vCPUs (AMD EPYC, Intel Xeon).", "search of the defect's forms with the learned potential PET-MAD, 2 runs (243 atoms): 284 to 293 s each on 16 vCPUs (AMD EPYC).", "r²SCAN single point with a search for lower states in our DFT code, 4 runs (243 to 244 atoms): 87 to 348 s each on 16 vCPUs (AMD EPYC, Intel Xeon).", "r²SCAN rough single points on the proposed forms in our DFT code, 3 runs (243 atoms): 62 to 103 s each on 16 vCPUs (AMD EPYC, Intel Xeon 6975P-C).", "HSE06 relaxation in our DFT code (244 atoms): 251 s on 16 vCPUs (AMD EPYC).", "HSE06 single point with a search for lower states in our DFT code, 2 runs (243 to 244 atoms): 364 to 626 s each on 32 vCPUs (AMD EPYC).", "HSE06 relaxation in our DFT code, 3 runs (243 atoms): 19 to 23 s each on one H200.", "HSE06 single point with a search for lower states in our DFT code, 2 runs (243 atoms): 28 to 32 s each on one H200.", "HISS single point with a search for lower states in our DFT code, 3 runs (243 atoms): 45 to 62 s each on one H200.", "HISS single point with a search for lower states in our DFT code (244 atoms): 365 s on 32 vCPUs (AMD EPYC).", "TASK single point with a search for lower states in our DFT code, 4 runs (243 to 244 atoms): 93 to 336 s each on 16 vCPUs (AMD EPYC, Intel Xeon).", "r²SCAN relaxation in our DFT code, 13 runs (243 atoms): 12 to 36 s each on one H100.", "r²SCAN single point with a search for lower states in our DFT code, 4 runs (243 atoms): 11 to 19 s each on one H100.", "HSE06 relaxation in our DFT code, 3 runs (243 atoms): 15 to 25 s each on one H100.", "HSE06 single point with a search for lower states in our DFT code, 3 runs (243 atoms): 29 to 38 s each on one H100.", "HISS single point with a search for lower states in our DFT code, 2 runs (243 atoms): 45 s each on one H100.", "TASK single point with a search for lower states in our DFT code, 2 runs (243 atoms): 11 to 13 s each on one H100."]}